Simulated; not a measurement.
{"formula": "Y2MnNi3As4", "space_group": "P-4m2", "property": "relaxed structure and formation energy", "method": {"name": "r²SCAN", "program": "dft", "known_error": "On magnetic metals in our tests, it missed measured formation enthalpies by 0.08 eV per atom and volumes by 2% on average. Its competing phases and elements may have used any of our builds. Put on one zero, their energies agreed within 0.13 meV per atom in nine of ten, but about one magnetic run in fifty ended in another state."}, "notes": ["A learned potential took the relaxation's first steps, and DFT finished it. No distortion of lower symmetry was looked for, except any that an order of spins or orbitals brings, so the crystal may be unstable against one.", "The hull is built from a list of measured and predicted phases of these elements, in the same method. Most of those were relaxed by a learned potential and then loosely by DFT, which in a few left the potential's cell as it was.", "In our tests the cohesive energies of 22 transition metals missed by 0.4 eV per atom on average, and a compound carries its elements' errors in proportion.", "The states at the Fermi level are averaged over about 0.1 eV.", "A label such as Ni1 counts that element's sites, in the structure's order.", "Our list of phases has no other structure of this formula, so none was compared.", "r²SCAN can give a metal moments that are too large, or that the real one lacks, and can choose the wrong order."], "structure": {"cell": {"a": 4.127, "c": 9.687}, "sites": [["Y", "2g", 0, 0.5, 0.2602], ["Mn", "1a", 0, 0, 0], ["Ni", "1b", 0.5, 0.5, 0], ["Ni", "2g", 0, 0.5, 0.6179], ["As", "1c", 0.5, 0.5, 0.5], ["As", "1d", 0, 0, 0.5], ["As", "2g", 0, 0.5, 0.8587]], "relaxed_in": "r²SCAN", "before_relaxation": {"source": "a calculated one from the Alexandria database", "space_group": "P-4m2", "cell": {"a": 4.149, "c": 9.672}, "sites": [["Y", "2g", 0, 0.5, 0.2571], ["Mn", "1a", 0, 0, 0], ["Ni", "1b", 0.5, 0.5, 0], ["Ni", "2g", 0, 0.5, 0.6206], ["As", "1c", 0.5, 0.5, 0.5], ["As", "1d", 0, 0, 0.5], ["As", "2g", 0, 0.5, 0.8629]]}}, "values": {"formation_energy_eV_per_atom": -0.821, "energy_above_hull_meV_per_atom": 113, "cohesive_energy_eV_per_atom": 4.51, "band_gap_eV": 0.0, "states_at_fermi_level_per_eV_per_atom": 0.37, "unenhanced_sommerfeld_coefficient_mJ_per_K2_per_mol_of_atoms": 0.86, "density_g_per_cm3": 7.13, "volume_Å3_per_atom": 16.5, "magnetic_order": "antiferromagnetic", "kind_of_order_is_decided_in_this_method": true, "net_moment_μB_per_formula_unit": 0.0, "dimensions_of_bonding": 3, "is_polar": false, "nearest_neighbours_Å": {"Ni–As": 2.33, "Mn–As": 2.48, "Y–As": 3.11}, "neighbours": {"Y": "8 As (4 at 3.11 and 4 at 3.14 Å), 6 Ni (4 at 3.15 and 2 at 3.26 Å) and 2 Mn at 3.26 Å [1 more As at 3.89 Å]", "Mn": "4 As at 2.48 Å, 4 Ni at 2.92 Å and 4 Y at 3.26 Å [MnAs₄ tetrahedron]", "Ni1": "4 As at 2.48 Å, 4 Mn at 2.92 Å and 4 Y at 3.26 Å [NiAs₄ tetrahedron]", "Ni2": "5 As (1 at 2.33 and 4 at 2.36 Å) and 4 Y at 3.15 Å [distorted NiAs₅ square pyramid]", "As1 and As2": "4 Ni at 2.36 Å and 4 Y at 3.11 Å", "As3": "3 Ni (1 at 2.33 and 2 at 2.48 Å), 2 Mn at 2.48 Å and 4 Y at 3.14 Å"}, "shortest_distances_of_other_pairs_Å": {"Ni–Ni": 3.71}, "lowest_mixture_of_other_formulas": [{"formula": "YAs", "space_group": "Fm-3m", "share_of_atoms": 0.328, "formation_energy_eV_per_atom": -1.816, "structure_is_from": "the Materials Project"}, {"formula": "MnNiAs", "space_group": "F-43m", "share_of_atoms": 0.3, "formation_energy_eV_per_atom": -0.415, "structure_is_by_analogy": true}, {"formula": "Y6Ni20As13", "space_group": "P-6", "share_of_atoms": 0.235, "formation_energy_eV_per_atom": -0.731, "structure_is_by_analogy": true}, {"formula": "Ni11As8", "space_group": "P4_12_12", "share_of_atoms": 0.137, "formation_energy_eV_per_atom": -0.309, "structure_is_from": "the Materials Project"}], "energy_above_that_mixture_meV_per_atom": 113}, "notes_on_the_results": {"notes": ["Through its 8 As, Y shares faces with 4 Y and 5 Ni, edges with 4 Y, 2 Mn and 2 Ni, and corners with 4 Y, 4 Mn and 8 Ni. Through its 4 As, Mn shares edges with 4 Y and 4 Ni, and corners with 8 Y, 4 Mn (Mn–As–Mn 113°) and 4 Ni. Through its 4 As, Ni1 shares edges with 4 Y and 4 Mn, and corners with 8 Y and 8 Ni (Ni–As–Ni 113 to 124°). Through its 5 As, Ni2 shares faces with 5 Y, edges with 4 Ni, and corners with 4 Y, 2 Mn and 6 Ni (Ni–As–Ni 122 to 124°).", "The formation energy is relative to hcp Y (ferromagnetic in r²SCAN, unlike the real metal; the moments lower that metal by about 40 meV per Y atom), antiferromagnetic δ-Mn (lower in r²SCAN than its usual form), ferromagnetic fcc Ni and black As (not its usual form)."]}, "run_times": {"relaxation_and_ground_state": ["The learned potential PET-OMat, first guess at the structure, which DFT may not use (10 atoms): 7 s on 4 vCPUs (AMD EPYC).", "r²SCAN single point, 3 runs (10 atoms, spin-polarised): from 16 s (64 k-points) to 26 s (256 k-points, light settings) on 4 vCPUs (AMD EPYC), summing to 65 s.", "r²SCAN single point, 7 runs (spin-polarised): from 12 s (20 atoms, 128 k-points, light settings) to 35 s (20 atoms, 288 k-points) on 16 vCPUs, summing to 2.7 min.", "r²SCAN relaxation, 2 runs (spin-polarised): 25 s (10 atoms, 256 k-points, 6 steps) and 37 s (20 atoms, 147 k-points, 5 steps) on 16 vCPUs (AMD EPYC).", "r²SCAN single point with band energies (20 atoms, 288 k-points, bands at 91 k-points, spin-polarised): 99 s on 16 vCPUs (AMD EPYC).", "Together these used 90 vCPU-minutes."]}}